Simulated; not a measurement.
{"material": "amorphous Ge₀.₇Al₀.₃O₁.₈₅ on 4H-SiC", "family": "amorphous insulators on GaN and silicon carbide", "design": {"channel": "4H-SiC", "host": "Ge", "guest": "Al", "share": 0.3, "nitrogen": 0}, "what": "one cell of amorphous Ge₀.₇Al₀.₃O₁.₈₅", "formula": "Al12Ge28O74", "method": "Quenched from the melt with the learned potential PET-MAD, which also gave the vibrations, and relaxed with its cell in r²SCAN (our DFT code). The gap with vibrations is from one snapshot, so its difference from the gap at rest is noisy. A gap is at Γ. It passes over one filled level for every 20 anions, and up to as many empty ones that are spread over fewer than ten atoms. The optical permittivity is from r²SCAN in VASP.", "check_against_measurements": {"summary": "Barriers for holes were compared with 18 photoemission values from three groups, mostly of simple oxides on GaN. A change of insulator within one group's values was 0.63 eV off, against 1.03 eV for predicting no change, but among the metal oxides alone it was hardly better than predicting no change. Barriers for electrons failed the same check (1.6 eV off, no better than no change), and oxynitrides, the interface's own dipole and the other properties are unchecked.", "properties": {"barrier for holes": {"bar": "missed, with an error in a change of 0.63 eV, where 0.5 was allowed and predicting no change gives 1.03", "least_change_taken_as_resolved": "0.65 eV"}}, "failed": {"barrier for electrons": "an error in a change of 1.63 eV, against a bar of 0.50 and 1.60 for predicting no change"}}, "known_limit": "Against 12 measured cases on GaN and SiC, ten of this method's conduction edges were within about 0.8 eV, as often high as low. MgO's was about 3 eV too low, and that of an oxide of Al and Ti 1.5 eV too high. So a change in the barrier for electrons between insulators was no better than predicting none.", "caveats": ["By our own rule, a cell is partly crystallised if its cations' strongest Bragg peak is over half a perfect crystal's. Glassy ones have 0.15 to 0.4 of it, and some lie between.", "The hybrid's gaps of these glasses can miss those of real films by about 2 eV either way. Silica's is 9.9 eV against a measured 8.9 (Afanas'ev and Stesmans, 2000), and MgO's barriers on GaN are 2.3 eV for holes and 0.1 for electrons, against a measured 1.2 and 2.8 (Supardan and colleagues, 2019)."], "quench_ps": 15.0, "partly_crystallised": false, "density_g_cm3": 3.351, "optical_permittivity_zz": 2.524, "gap_ev": {"r2scan": 3.705, "hse06": 4.904, "dielectric_dependent_pbe0": 7.212, "dielectric_dependent_pbe0_with_vibrations": 7.011}, "cations": {"Al": {"anions_around": 4.167, "median_bond_angstrom": 1.794}, "Ge": {"anions_around": 4.107, "median_bond_angstrom": 1.748}}, "largest_force_left_ev_angstrom": 0.048, "structure_from_learned_potential": {"lattice_angstrom": [[12.075, 0.0, 0.0], [0.0, 12.075, 0.0], [0.0, 0.0, 12.075]], "sites_fractional": [["O", 0.5916, 0.8825, 0.7972], ["O", 0.4807, 0.3803, 0.1393], ["O", 0.4702, 0.7875, 0.0149], ["Ge", 0.0847, 0.8231, 0.2358], ["Al", 0.2389, 0.506, 0.7663], ["O", 0.0024, 0.5041, 0.2397], ["O", 0.7, 0.7078, 0.9095], ["Ge", 0.0846, 0.305, 0.7814], ["Ge", 0.9554, 0.2907, 0.452], ["O", 0.1895, 0.8885, 0.7516], ["Al", 0.7226, 0.3525, 0.552], ["O", 0.9654, 0.3401, 0.0894], ["O", 0.6784, 0.0732, 0.9024], ["Al", 0.4764, 0.9187, 0.5144], ["Ge", 0.6207, 0.1437, 0.2071], ["Al", 0.9571, 0.7969, 0.7992], ["Ge", 0.141, 0.1323, 0.5898], ["O", 0.6535, 0.8005, 0.1623], ["Ge", 0.6998, 0.7932, 0.788], ["O", 0.4518, 0.5008, 0.5431], ["O", 0.1004, 0.1466, 0.0975], ["O", 0.1867, 0.8042, 0.5512], ["Ge", 0.1797, 0.9313, 0.8865], ["Ge", 0.6913, 0.1714, 0.7722], ["O", 0.8224, 0.3637, 0.4408], ["O", 0.3499, 0.4649, 0.8462], ["O", 0.7073, 0.04, 0.1392], ["Al", 0.7245, 0.3605, 0.3289], ["O", 0.0114, 0.7256, 0.6916], ["Ge", 0.7206, 0.4322, 0.7882], ["O", 0.825, 0.8981, 0.2907], ["O", 0.8858, 0.1905, 0.5312], ["O", 0.8174, 0.5066, 0.8678], ["O", 0.0962, 0.2511, 0.9191], ["O", 0.2098, 0.0674, 0.8994], ["Ge", 0.4533, 0.2738, 0.0468], ["Ge", 0.4375, 0.1362, 0.4078], ["O", 0.4422, 0.7491, 0.2477], ["O", 0.3139, 0.1599, 0.3426], ["O", 0.583, 0.4768, 0.8018], ["O", 0.0309, 0.3913, 0.5262], ["O", 0.3995, 0.8767, 0.6283], ["O", 0.2595, 0.4387, 0.6361], ["Ge", 0.5598, 0.488, 0.193], ["O", 0.7123, 0.2351, 0.2626], ["O", 0.2538, 0.8534, 0.9814], ["O", 0.1752, 0.2349, 0.6884], ["O", 0.0287, 0.0605, 0.6503], ["O", 0.5428, 0.0928, 0.3174], ["O", 0.9309, 0.7193, 0.9326], ["Ge", 0.1367, 0.6918, 0.6298], ["Ge", 0.549, 0.5195, 0.4428], ["O", 0.8296, 0.8558, 0.7818], ["O", 0.6955, 0.46, 0.2313], ["Ge", 0.4658, 0.3913, 0.812], ["O", 0.8356, 0.908, 0.0454], ["O", 0.682, 0.7042, 0.6747], ["O", 0.4993, 0.2919, 0.9112], ["O", 0.2226, 0.6437, 0.7339], ["Al", 0.2138, 0.2598, 0.3648], ["Ge", 0.3586, 0.8652, 0.27], ["O", 0.7269, 0.294, 0.8391], ["Al", 0.3777, 0.3779, 0.5597], ["O", 0.8012, 0.0882, 0.7243], ["O", 0.4372, 0.0038, 0.932], ["O", 0.9549, 0.2748, 0.308], ["O", 0.052, 0.9148, 0.1266], ["O", 0.4868, 0.0677, 0.5318], ["O", 0.374, 0.9555, 0.1562], ["O", 0.5383, 0.166, 0.0927], ["O", 0.5564, 0.5963, 0.0989], ["O", 0.659, 0.2392, 0.6221], ["Ge", 0.029, 0.362, 0.218], ["Ge", 0.261, 0.9024, 0.6262], ["Ge", 0.1612, 0.4542, 0.5278], ["Ge", 0.681, 0.7413, 0.5351], ["O", 0.4864, 0.5235, 0.3131], ["O", 0.5539, 0.1156, 0.7456], ["Al", 0.5533, 0.0076, 0.8499], ["Ge", 0.3863, 0.9042, 0.0197], ["O", 0.2603, 0.3741, 0.4494], ["Al", 0.5164, 0.1934, 0.6191], ["O", 0.1107, 0.4427, 0.7961], ["Al", 0.2047, 0.1701, 0.9982], ["O", 0.5999, 0.8521, 0.4993], ["O", 0.6279, 0.3922, 0.4426], ["O", 0.3904, 0.9288, 0.394], ["Al", 0.7779, 0.049, 0.0047], ["Ge", 0.9154, 0.1491, 0.6666], ["O", 0.1271, 0.5929, 0.5191], ["Ge", 0.9951, 0.2128, 0.0276], ["O", 0.8249, 0.5839, 0.0833], ["O", 0.163, 0.3321, 0.2515], ["O", 0.646, 0.624, 0.458], ["O", 0.1102, 0.1967, 0.4595], ["O", 0.8443, 0.6593, 0.3046], ["O", 0.0032, 0.7217, 0.1434], ["O", 0.9498, 0.268, 0.7436], ["Ge", 0.5319, 0.7336, 0.1335], ["O", 0.2479, 0.0395, 0.5731], ["O", 0.884, 0.1391, 0.9833], ["O", 0.0176, 0.8089, 0.362], ["Ge", 0.8717, 0.788, 0.3684], ["Ge", 0.9674, 0.8374, 0.0317], ["Al", 0.7478, 0.9015, 0.1736], ["O", 0.3162, 0.2403, 0.0449], ["O", 0.443, 0.3131, 0.6865], ["O", 0.7613, 0.4437, 0.6526], ["Ge", 0.9144, 0.6066, 0.1923], ["O", 0.8196, 0.7767, 0.5004], ["O", 0.0343, 0.8864, 0.9023], ["O", 0.4495, 0.2591, 0.4953], ["O", 0.2222, 0.8093, 0.2637], ["Ge", 0.8111, 0.6258, 0.9467]]}, "structure_after_r2scan": {"lattice_angstrom": [[12.173, -0.093, -0.15], [-0.093, 12.159, -0.132], [-0.15, -0.132, 11.86]], "sites_fractional": [["O", 0.5955, 0.8863, 0.7896], ["O", 0.4861, 0.3828, 0.1323], ["O", 0.4905, 0.7981, 0.0104], ["Ge", 0.0839, 0.8301, 0.2445], ["Al", 0.2403, 0.5001, 0.7736], ["O", 0.9982, 0.5099, 0.2331], ["O", 0.696, 0.7115, 0.9091], ["Ge", 0.0903, 0.2895, 0.7795], ["Ge", 0.95, 0.2906, 0.4474], ["O", 0.1787, 0.9078, 0.7447], ["Al", 0.7221, 0.3606, 0.5563], ["O", 0.9681, 0.3412, 0.0774], ["O", 0.6824, 0.0735, 0.8995], ["Al", 0.4715, 0.9249, 0.5147], ["Ge", 0.6208, 0.1426, 0.2065], ["Al", 0.9557, 0.7912, 0.8005], ["Ge", 0.1337, 0.1228, 0.5755], ["O", 0.6552, 0.8022, 0.1814], ["Ge", 0.7003, 0.7962, 0.7878], ["O", 0.4511, 0.5033, 0.5404], ["O", 0.0994, 0.1541, 0.1123], ["O", 0.1937, 0.7881, 0.5543], ["Ge", 0.1823, 0.9197, 0.8891], ["Ge", 0.6947, 0.171, 0.7708], ["O", 0.8218, 0.3666, 0.4467], ["O", 0.3566, 0.4671, 0.8508], ["O", 0.7082, 0.0395, 0.1404], ["Al", 0.7236, 0.3648, 0.3308], ["O", 0.0108, 0.7227, 0.6904], ["Ge", 0.7225, 0.4289, 0.7987], ["O", 0.8359, 0.9037, 0.2921], ["O", 0.8839, 0.1839, 0.5169], ["O", 0.8142, 0.5054, 0.8872], ["O", 0.1009, 0.2302, 0.9172], ["O", 0.2188, 0.0471, 0.9353], ["Ge", 0.4546, 0.2705, 0.0451], ["Ge", 0.4332, 0.1393, 0.4005], ["O", 0.4368, 0.7466, 0.2375], ["O", 0.3086, 0.1604, 0.3349], ["O", 0.5866, 0.4718, 0.8121], ["O", 0.0335, 0.3814, 0.5308], ["O", 0.3952, 0.8895, 0.6314], ["O", 0.2631, 0.4375, 0.6385], ["Ge", 0.5642, 0.4919, 0.1887], ["O", 0.7083, 0.2353, 0.2713], ["O", 0.2701, 0.8316, 0.9588], ["O", 0.1763, 0.2203, 0.6828], ["O", 0.0209, 0.0535, 0.6345], ["O", 0.5351, 0.0929, 0.3097], ["O", 0.9267, 0.7178, 0.9362], ["Ge", 0.1351, 0.6835, 0.6345], ["Ge", 0.5484, 0.5255, 0.4425], ["O", 0.8318, 0.8548, 0.7852], ["O", 0.6982, 0.4603, 0.2291], ["Ge", 0.4668, 0.3904, 0.8141], ["O", 0.8352, 0.907, 0.0481], ["O", 0.6817, 0.7061, 0.6717], ["O", 0.4923, 0.2837, 0.9057], ["O", 0.2138, 0.6362, 0.746], ["Al", 0.2079, 0.2573, 0.3576], ["Ge", 0.356, 0.8617, 0.2626], ["O", 0.7319, 0.2916, 0.8454], ["Al", 0.3789, 0.3793, 0.5558], ["O", 0.7973, 0.0874, 0.7138], ["O", 0.4414, 0.003, 0.9251], ["O", 0.9449, 0.2856, 0.2999], ["O", 0.0549, 0.918, 0.131], ["O", 0.4813, 0.0738, 0.5275], ["O", 0.3675, 0.9503, 0.1475], ["O", 0.5445, 0.1673, 0.0861], ["O", 0.5606, 0.5999, 0.0954], ["O", 0.6601, 0.2457, 0.6216], ["Ge", 0.0241, 0.3691, 0.2126], ["Ge", 0.2559, 0.9017, 0.6219], ["Ge", 0.1618, 0.4474, 0.5292], ["Ge", 0.678, 0.7516, 0.5334], ["O", 0.4887, 0.5255, 0.3081], ["O", 0.5566, 0.1185, 0.7407], ["Al", 0.5554, 0.0101, 0.8435], ["Ge", 0.3925, 0.9009, 0.009], ["O", 0.2587, 0.3684, 0.4497], ["Al", 0.5182, 0.1988, 0.6152], ["O", 0.1197, 0.4254, 0.8028], ["Al", 0.2059, 0.1632, 0.0154], ["O", 0.5941, 0.8594, 0.5038], ["O", 0.6303, 0.403, 0.4446], ["O", 0.3892, 0.9281, 0.3889], ["Al", 0.7796, 0.0456, 0.0053], ["Ge", 0.9118, 0.1431, 0.6546], ["O", 0.1235, 0.5833, 0.5215], ["Ge", 0.9982, 0.2093, 0.027], ["O", 0.8088, 0.61, 0.0974], ["O", 0.1561, 0.3419, 0.2532], ["O", 0.6419, 0.6346, 0.4519], ["O", 0.1053, 0.1924, 0.4472], ["O", 0.8563, 0.6645, 0.3244], ["O", 0.9985, 0.7286, 0.1523], ["O", 0.9539, 0.2584, 0.7387], ["Ge", 0.5368, 0.7365, 0.1332], ["O", 0.2336, 0.0271, 0.551], ["O", 0.8887, 0.1304, 0.9838], ["O", 0.0227, 0.8237, 0.3751], ["Ge", 0.8774, 0.7999, 0.3788], ["Ge", 0.9666, 0.8378, 0.0363], ["Al", 0.7503, 0.9036, 0.1774], ["O", 0.3184, 0.2391, 0.0543], ["O", 0.4444, 0.3158, 0.6826], ["O", 0.765, 0.4472, 0.6637], ["Ge", 0.9104, 0.6151, 0.2012], ["O", 0.8147, 0.7962, 0.5072], ["O", 0.0383, 0.8774, 0.9061], ["O", 0.4523, 0.2637, 0.4871], ["O", 0.2205, 0.8054, 0.2638], ["Ge", 0.8039, 0.6319, 0.9536]]}, "run_times": ["r²SCAN and HSE06 on the channel's crystal in our DFT code (8 atoms): 8 s on 16 vCPUs (Intel Xeon).", "melt, quench and vibrations of the glass with PET-MAD, 6 runs (114 atoms): 1,152 to 2,386 s each on 4 vCPUs (AMD EPYC, Intel Xeon).", "r²SCAN relaxation of the glass in our DFT code, 6 runs (114 atoms): 178 to 1,010 s each on 16 vCPUs (Intel Xeon).", "levels of the glass in our DFT code, once with HSE06 and twice with dielectric-dependent PBE0, 6 runs (114 atoms): 486 to 1,150 s each on 16 vCPUs (AMD EPYC, Intel Xeon).", "melt and quench of the insulator on the channel with PET-MAD, 10 runs (294 atoms): 722 to 1,691 s each on 16 vCPUs (AMD EPYC, Intel Xeon).", "r²SCAN relaxation of the stack in our DFT code, 10 runs (390 atoms): 276 to 544 s each on 16 vCPUs (Intel Xeon)."]}